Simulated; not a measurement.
{"formula": "Zn(NH3)CO3", "space_group": "Pna2_1", "property": "large polarons", "method": {"name": "r²SCAN+rVV10, by Fröhlich's model and Feynman's solution of it, from the band masses, the Born charges and the vibrations at Γ, with the response to a field in r²SCAN", "program": "dft", "known_error": "In our tests on six simple semiconductors and halides, the electrons' coupling lay within 20% of the value that follows from measurements in five (listed by Devreese, arXiv:cond-mat/0004497) and was half of it in CuCl (whose measured phonon we took from memory), and holes, edges of d or f bands and compounds of Pb, Bi or Po weren't tested."}, "notes": ["Masses are in electron masses, at the polar phonons' energy from each band edge, and α is the Fröhlich coupling. The model leaves out short-range forces, which can trap a carrier whatever its α.", "The remaining notes are on the crystal's structure and ground state.", "The gap in r²SCAN+rVV10 is typically 20 to 30% too narrow, by our tests."], "caution": "Some of these results are doubtful; see the notes after them.", "structure": {"cell": {"a": 9.197, "b": 7.544, "c": 5.256}, "sites": [["Zn", "4a", 0.1426, 0.1825, 0], ["C", "4a", 0.122, 0.8616, 0.2578], ["O", "4a", 0.0148, 0.1065, 0.7241], ["O", "4a", 0.1606, 0.7188, 0.3731], ["O", "4a", 0.218, 0.9687, 0.1745], ["N", "4a", 0.0607, 0.3455, 0.2605], ["H", "4a", 0.0446, 0.6304, 0.7112], ["H", "4a", 0.0612, 0.2818, 0.4321], ["H", "4a", 0.11, 0.4654, 0.2861]], "relaxed_in": "r²SCAN+rVV10", "starting_structure": "a calculated one from the Materials Project"}, "values": {"electron_frohlich_coupling": 2.81, "electron_polaron_binding_meV": 148, "electron_polaron_mass_m_e": 1.1, "hole_frohlich_coupling": 7.14, "hole_polaron_binding_meV": null, "hole_polaron_mass_m_e": null, "mean_longitudinal_polar_phonon_meV": 51}, "ground_state": {"method": "r²SCAN+rVV10", "program": "dft", "energy_above_hull_meV_per_atom": 3, "magnetic_order": "none"}, "notes_on_the_results": {"notes": ["ε∞ is 2.45 and ε₀ is 4.77, and 1/ε∞ − 1/ε₀, as a mean over directions, is 0.198. The longitudinal polar modes that screen most lie between 16 and 190 meV. One mean stands for them only roughly.", "Electrons, at Γ: the conductivity mass is 0.61, and α uses ⟨√m⟩² = 0.61. Summed over the polar modes, α is 2.81, and with a mean phonon of 51 meV the length √(ħ/2mω) is 11.1 Å. The polaron is bound by 148 meV, and its mass is 1.1.", "Holes, at Γ: the conductivity mass is 3.8, and α uses ⟨√m⟩² = 3.9. Summed over the polar modes, α is 7.14, and with a mean phonon of 50 meV the length √(ħ/2mω) is 4.4 Å. The polaron is bound by 420 meV, and its mass is 75. The polaron's binding and mass count as no value, since so strongly coupled a carrier may well trap itself and hop, which a large polaron's model doesn't describe."]}, "run_times": {"this_property": ["r²SCAN+rVV10 finite-difference Γ-point phonons with their ground state (36 atoms, 45 k-points): 7.3 min on 16 vCPUs (Intel Xeon).", "r²SCAN DFPT permittivity and Born charges with their ground state (36 atoms, 45 k-points, further k-points of its own for the field's response): 20 s on 16 vCPUs (AMD EPYC).", "r²SCAN+rVV10 single point with band energies (36 atoms, 45 k-points, bands at 56 k-points): 32 s on 16 vCPUs (Intel Xeon).", "Together these used 2.2 vCPU-hours."]}}